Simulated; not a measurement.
{"formula": "Nb3SeI3Cl4", "space_group": "P3m1", "property": "effective masses", "method": {"name": "r²SCAN+rVV10 without spin–orbit coupling or phonons, as the bare bands' conductivity masses, averaged over each edge's carriers at 300 K", "program": "The DFT code and BoltzTraP2 26.3.1", "known_error": "We have no test on bands as narrow as its holes', whose masses depend strongly on the functional, and whose real carriers often hop as small polarons, while in our tests the electrons' masses of 12 semiconductors were 8% off HSE06's."}, "notes": ["A carrier's mass is the harmonic mean over directions.", "The distance to the next band is the least at one k-point, among the states within 0.1 eV of the edge.", "Spin–orbit coupling on its heavy atoms can change the masses markedly.", "Coordinates of k are in the reciprocal axes of the conventional cell."], "caution": "Some of these results are doubtful; see the notes after them.", "values": {"electron_mass_mₑ": 2.5, "electron_masses_by_direction_mₑ": {"in the ab plane": 3.5, "along c": 1.6}, "electron_density_of_states_mass_mₑ": 7.3, "effective_density_of_conduction_states_at_300_K_per_cm3": 5e+20, "conduction_bottom_at": "M", "distance_to_the_next_conduction_band_eV": 0.68, "hole_mass_mₑ": 8.3, "hole_masses_by_direction_mₑ": {"in the ab plane": 7.0, "along c": 13}, "hole_density_of_states_mass_mₑ": 17, "effective_density_of_valence_states_at_300_K_per_cm3": 1.8e+21, "valence_top_at": "near k = (0.13, 0.14, 0.03)", "distance_to_the_next_valence_band_eV": 0.0}, "structure": {"cell": {"a": 7.269, "c": 6.403}, "sites": [["Nb", "3d", 0.1326, 0.8674, 0], ["Se", "1a", 0, 0, 0.2926], ["I", "3d", 0.5027, 0.4973, 0.2525], ["Cl", "1b", "1/3", "2/3", 0.8102], ["Cl", "3d", 0.8378, 0.1622, 0.7586]], "relaxed_in": "r²SCAN+rVV10", "starting_structure": "a calculated one, made by putting other elements into a structure from the Materials Project or the Crystallography Open Database and relaxing it with the learned potential PET-OMat"}, "ground_state": {"method": "r²SCAN+rVV10", "program": "dft", "energy_above_hull_meV_per_atom": 37, "magnetic_order": "none"}, "notes_on_the_results": {"notes": ["HSE06 puts the valence top at Γ, so the holes' masses may differ from these.", "The remaining notes are on the crystal's structure and ground state.", "At its size, the gap in r²SCAN+rVV10 is typically 20 to 40% too narrow, by our tests, and can be under half the real one."]}, "run_times": {"this_property": ["r²SCAN+rVV10 single point with band energies, 2 runs (11 atoms, 48 k-points): 12 s (bands at 1 k-point) and 15 s (bands at 27 k-points) on 4 vCPUs (Intel Xeon).", "r²SCAN+rVV10 single point with band energies, 4 runs (11 atoms, 48 k-points): from 22 s (bands at 320 k-points) to 49 s (bands at 255 k-points) on 16 vCPUs, summing to 2.5 min.", "BoltzTraP2, band interpolation and Boltzmann transport (11 atoms, 5 bands, 416 irreducible k-points): 4 s on 4 vCPUs (Intel Xeon).", "Together these used 43 vCPU-minutes."]}}